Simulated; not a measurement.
{"formula": "Ba6Co11Ga2O26", "space_group": "P-3m1", "property": "magnetic ground state among collinear orders", "method": {"name": "r²SCAN+U (U = 2.3 eV on Co)", "program": "dft", "known_error": "On oxides and halides with a U in our tests, it told rightly whether a magnet has a net moment or is an antiferromagnet in 158 of 184, missed measured ordered moments by 0.3 μB on average, and gave an order to 10 of 11 that really have none. Its competing phases and elements may have used any of our builds. Put on one zero, their energies agreed within 0.13 meV per atom in nine of ten, but about one magnetic run in fifty ended in another state."}, "notes": ["The moments are spins alone, and a site's is that within a sphere whose radius is about 0.4 of its atom's shortest bond.", "A label such as Co1 counts that element's sites, in the structure's order.", "In our tests on oxides, the gap in r²SCAN with a U missed measured ones by 0.5 eV on average, and was about as often too wide as too narrow."], "caution": "Some of these results are doubtful; see the notes after them.", "structure": {"cell": {"a": 5.673, "c": 18.948}, "sites": [["Ba", "2c", 0, 0, 0.1933], ["Ba", "2d", "1/3", "2/3", 0.331], ["Ba", "2d", "1/3", "2/3", 0.5533], ["Co", "1a", 0, 0, 0], ["Co", "1b", 0, 0, 0.5], ["Co", "2c", 0, 0, 0.3714], ["Co", "2d", "1/3", "2/3", 0.7302], ["Co", "2d", "1/3", "2/3", 0.878], ["Co", "3e", 0.5, 0, 0], ["Ga", "2d", "1/3", "2/3", 0.15], ["O", "2d", "1/3", "2/3", 0.0518], ["O", "6i", 0.1478, 0.8522, 0.4349], ["O", "6i", 0.1617, 0.8383, 0.6866], ["O", "6i", 0.1807, 0.8193, 0.9433], ["O", "6i", 0.4903, 0.5097, 0.8163]], "relaxed_in": "r²SCAN+U (U = 2.3 eV on Co)", "starting_structure": "a calculated one from the Alexandria database"}, "values": {"magnetic_order": "ferrimagnetic", "kind_of_order_is_decided_in_this_method": false, "net_moment_μB_per_formula_unit": 7.0, "magnetisation_T": 0.15, "site_moments_μB": {"Co1": -2.57, "Co3": 1.23, "Co4": 2.82, "Co5": -0.1, "O3": 0.18, "O5": 0.04}, "list_of_orders": [{"order": "the ground state's order (spins opposed in none of the Co3–Co4 pairs at 3.80 Å, none of the Co3–Co3 pairs at 4.87 Å and all of the Co1–Co4 pairs at 6.07 Å)", "energy_meV_per_magnetic_atom": -0.5}, {"order": "parallel spins", "energy_meV_per_magnetic_atom": 0}, {"order": "spins opposed in none of the Co3–Co4 pairs at 3.80 Å, all of the Co3–Co3 pairs at 4.87 Å and all of the Co1–Co4 pairs at 6.07 Å", "energy_meV_per_magnetic_atom": 0.3}, {"order": "spins opposed in all of the Co3–Co4 pairs at 3.80 Å, none of the Co3–Co3 pairs at 4.87 Å and all of the Co1–Co4 pairs at 6.07 Å", "energy_meV_per_magnetic_atom": 54}]}, "ground_state": {"method": "r²SCAN+U", "program": "dft", "energy_above_hull_meV_per_atom": 18}, "notes_on_the_results": {"notes": ["By their coarse meshes of k-points, the list's energies can be several meV off.", "The magnetic order is undecided, since the lowest states are too close to rank with confidence. One of them has a net moment of 13.0 μB per formula unit, and the values are for another. Spins are parallel out to 5.67 Å, and opposed in all of the Co1–Co4 pairs at 6.07 Å and in none of the Co3–Co4 pairs at 6.83 Å. The pairs that O bridges at over 140° are Co–O–Co at 3.80 Å (171°), all parallel.", "This is the lowest state found from 30 collinear starts. The list's distances and energies, per magnetic atom, are from rougher runs with fewer k-points, on the structure relaxed from parallel spins. With the full k-points, and relaxed only where that promised a gain, this state lies 0.5 meV per magnetic atom below parallel spins. Relaxing this order promised next to no gain, so its structure is the one to which the parallel start relaxed. In the rougher runs, an opposed order at +0.5 meV per magnetic atom has a gap in r²SCAN+U that is 0.06 eV wider than parallel spins'. The list leaves out further states, from +0.5 up. The atoms that count as magnetic here are 5/11 of the Co.", "The electrons with a U may settle in several states, and this is the lowest that a search found in this cell. The orbitals with a U have less symmetry than the starting structure, and the atoms were free to follow. A run that starts from free atoms' orbitals, with high parallel spins, ends instead in a metal. That lies 114 meV per atom above the lowest state that a search of the orbitals finds, with both on a starting guess that a learned potential had relaxed and DFT hadn't."]}}